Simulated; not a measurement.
{"formula": "Na2NiBr4", "space_group": "Cmmm", "property": "band gap", "method": {"name": "HSE06, without phonons or spin–orbit coupling", "program": "dft", "known_error": "In our tests on 44 magnetic insulators of 3d metals, HSE06 missed the measured gap, mostly an edge of absorption, by 0.7 eV on average, and was usually too wide."}, "notes": ["Whether the gap is direct is judged in the zone of the magnetic cell, which is twice as large as the crystal's primitive cell and folds its bands.", "Excitations within a partly filled d shell can absorb light far below this gap.", "The remaining notes are on the crystal's structure and ground state.", "r²SCAN+U+rVV10 can choose the wrong magnetic order, or give one to a crystal that really has none."], "structure": {"cell": {"a": 8.439, "b": 11.481, "c": 3.865}, "sites": [["Na", "4e", 0.25, 0.25, 0], ["Ni", "2c", 0.5, 0, 0.5], ["Br", "4g", 0.2907, 0, 0], ["Br", "4j", 0, 0.2745, 0.5]], "relaxed_in": "r²SCAN+U+rVV10 (U = 2.4 eV on Ni)", "starting_structure": "a calculated one, made by putting other elements into a structure from the Materials Project or the Crystallography Open Database and relaxing it with the learned potential PET-OMat"}, "values": {"band_gap_eV": 3.69, "gap_type": "indirect", "least_direct_gap_eV": 3.78, "sizes_of_the_largest_moments_within_atomic_spheres_μB": {"Ni": 1.67}}, "ground_state": {"method": "r²SCAN+U+rVV10", "program": "dft", "energy_above_hull_meV_per_atom": 41, "band_gap_eV": 2.78, "magnetic_order": "antiferromagnetic"}, "run_times": {"this_property": ["HSE06 single point with band energies (14 atoms, 24 k-points, bands at 9 k-points, spin-polarised): 50 s on 16 vCPUs (Intel Xeon)."]}}